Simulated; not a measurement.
{"formula": "BaHo2PdO5", "space_group": "P4/mbm", "property": "band gap", "method": {"name": "HSE06, without phonons or spin–orbit coupling", "program": "our DFT code", "known_error": "We have no test on such crystals, and in our tests on nine compounds of Pd, Pt or Ir without moments, none an oxide, fluoride or chloride, HSE06 missed the measured gap by 0.3 eV on average, either way."}, "notes": ["If this gap lies between the filled and the empty d levels of Pd, excitations within that shell can absorb light far below it.", "HSE06's band edges were sought on its k-mesh, at points where the ground state's bands lie at or near their edges, and where its own levels pointed to a narrower gap. So a place that symmetry doesn't fix is usually taken from those bands, and is only rough.", "Real 4f levels can lie within the gap, and absorb light below it.", "Coordinates of k are in the reciprocal axes of the conventional cell.", "The remaining notes are on the crystal's structure and ground state.", "Ho is calculated as trivalent, with its 4f electrons held in the core, so their moment and levels are left out. Its PAW file is pslibrary's, regenerated with an added f projector that was set by agreement with VASP."], "values": {"band_gap_eV": 3.84, "gap_type": "indirect", "valence_top_at": "Z", "conduction_bottom_at": "near k = (0.29, 0.29, 0.5)", "least_direct_gap_eV": 4.0, "least_direct_gap_at": "near k = (0.2, 0.2, 0.4)"}, "structure": {"cell": {"a": 6.48, "c": 5.847}, "sites": [["Ba", "2a", 0, 0, 0], ["Ho", "4h", 0.1731, 0.6731, 0.5], ["Pd", "2d", 0, 0.5, 0], ["O", "2b", 0, 0, 0.5], ["O", "8k", 0.3592, 0.8592, 0.2603]], "relaxed_in": "r²SCAN", "starting_structure": "a measured one from the Crystallography Open Database"}, "ground_state": {"method": "r²SCAN", "program": "our DFT code", "energy_above_hull_meV_per_atom": 3, "band_gap_eV": 2.47, "magnetic_order_without_4f_moments": "none"}, "run_times": {"this_property": ["Our DFT code, HSE06 single point with band energies (18 atoms, 36 k-points, bands at 8 k-points): 3.1 min on 16 vCPUs (AMD EPYC)."]}}